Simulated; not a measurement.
{"formula": "CaLaCuGe3", "space_group": "Fmmm", "property": "relaxed structure and formation energy", "method": {"name": "r²SCAN", "program": "dft", "known_error": "On alloys and other crystals with few anions or none in our tests, it missed measured formation enthalpies by 0.05 eV per atom and volumes by 1.5% on average. Its competing phases and elements may have used any of our builds. Put on one zero, their energies agreed within 0.13 meV per atom in nine of ten, but about one magnetic run in fifty ended in another state."}, "notes": ["A learned potential took the relaxation's first steps, and DFT finished it. No distortion of lower symmetry was looked for, except any that an order of spins or orbitals brings, so the crystal may be unstable against one.", "The hull is built from a list of measured and predicted phases of these elements, in the same method. Most of those were relaxed by a learned potential and then loosely by DFT, which in a few left the potential's cell as it was.", "In our tests the cohesive energies of 22 transition metals missed by 0.4 eV per atom on average, and a compound carries its elements' errors in proportion.", "The states at the Fermi level are averaged over about 0.1 eV.", "A label such as Ge1 counts that element's sites, in the structure's order.", "The formation energy is relative to fcc Ca, double hcp La, fcc Cu and diamond Ge.", "Our list of phases has no other structure of this formula, so none was compared."], "structure": {"cell": {"a": 8.371, "b": 8.763, "c": 14.424}, "sites": [["Ca", "8f", 0.25, 0.25, 0.25], ["La", "8h", 0, 0.2426, 0], ["Cu", "8i", 0, 0, 0.3324], ["Ge", "8i", 0, 0, 0.1714], ["Ge", "16n", 0.241, 0, 0.4139]], "relaxed_in": "r²SCAN", "before_relaxation": {"source": "a guess, made by putting other elements into another crystal's structure, and relaxing or resizing it with learned potentials", "space_group": "Fmmm", "cell": {"a": 8.393, "b": 8.72, "c": 14.539}, "sites": [["Ca", "8f", 0.25, 0.25, 0.25], ["La", "8h", 0, 0.2457, 0], ["Cu", "8i", 0, 0, 0.3309], ["Ge", "8i", 0, 0, 0.1708], ["Ge", "16n", 0.2408, 0, 0.414]]}}, "values": {"formation_energy_eV_per_atom": -0.707, "energy_above_hull_meV_per_atom": 2, "cohesive_energy_eV_per_atom": 4.3, "band_gap_eV": 0.0, "states_at_fermi_level_per_eV_per_atom": 0.39, "unenhanced_sommerfeld_coefficient_mJ_per_K2_per_mol_of_atoms": 0.93, "density_g_per_cm3": 5.78, "volume_Å3_per_atom": 22.04, "magnetic_order": "none", "dimensions_of_bonding": 3, "is_polar": false, "nearest_neighbours_Å": {"Cu–Ge": 2.32, "Ca–Ge": 3.22, "La–Ge": 3.26}, "neighbours": {"Ca": "8 Ge (4 at 3.22 and 4 at 3.23 Å) and 4 Cu at 3.25 Å", "La": "10 Ge (2 at 3.26, 4 at 3.27 and 4 at 3.28 Å) and 2 Cu at 3.31 Å", "Cu": "3 Ge (1 at 2.32 and 2 at 2.34 Å), 4 Ca at 3.25 Å and 2 La at 3.31 Å", "Ge1": "1 Cu at 2.32 Å, 2 Ge at 2.49 Å, 4 Ca at 3.23 Å and 2 La at 3.26 Å", "Ge2": "1 Cu at 2.34 Å, 2 Ge at 2.48 and 2.49 Å, 2 Ca at 3.22 Å and 4 La (2 at 3.27 and 2 at 3.28 Å)"}, "lowest_mixture_of_other_formulas": [{"formula": "Ca2CuGe3", "space_group": "Fmmm", "share_of_atoms": 0.5, "formation_energy_eV_per_atom": -0.593, "structure_is_from": "Alexandria"}, {"formula": "La2CuGe3", "space_group": "Fmmm", "share_of_atoms": 0.5, "formation_energy_eV_per_atom": -0.825, "structure_is_from": "Alexandria"}], "energy_above_that_mixture_meV_per_atom": 2}, "notes_on_the_results": {"notes": ["The relaxed crystal is itself among the listed phases, one built by analogy with a form of CaLaCuSi₃.", "No lower state came from starting with parallel or opposed spins."]}, "run_times": {"relaxation_and_ground_state": ["The learned potential PET-MAD, first guess at the structure, which DFT may not use (12 atoms): 12 s on 4 vCPUs (Intel Xeon).", "r²SCAN single point, 7 runs (12 atoms): from 13 s (144 k-points, light settings) to 47 s (147 k-points, spin-polarised, light settings) on 4 vCPUs (AMD EPYC), summing to 3.0 min.", "r²SCAN single point, 5 runs: from 11 s (12 atoms, 360 k-points) to 22 s (24 atoms, 72 k-points, spin-polarised, light settings) on 16 vCPUs, summing to 94 s.", "r²SCAN relaxation (12 atoms, 147 k-points, 5 steps): 13 s on 16 vCPUs (AMD EPYC).", "r²SCAN single point with band energies (12 atoms, 192 k-points, bands at 160 k-points): 37 s on 16 vCPUs (Intel Xeon).", "Together these used 51 vCPU-minutes."]}}